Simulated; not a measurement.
{"formula": "Ni15IrGe4", "space_group": "P4/mmm", "property": "Bader charges", "method": {"name": "r²SCAN, with Bader's analysis of the density", "program": "our DFT code", "known_error": "In our tests on over 100 crystals, our DFT code's and VASP's mean charges of an element differed by 0.01 e in the median, and by about 0.3 e at most, in perchlorates, where our DFT code's match a calculation with all the electrons."}, "notes": ["Sites are numbered by element in the order of the structure's list, and are given only where an element's atoms differ by 0.05 e or more.", "A Bader charge is not an oxidation state: in a salt it's usually smaller, and in an alloy it also counts how the atoms share the space.", "Our own script averages the atoms' charges, and gives any maximum of the density on a bond between two like atoms of a non-metal or metalloid to those atoms.", "Electrons between the atoms, as in an electride, count as an atom's unless the density has a maximum there.", "The values leave out spin–orbit coupling.", "The remaining notes are on the crystal's structure and ground state.", "The magnetic orders were compared without spin–orbit coupling, which is strong on Ir, and can change which is lowest.", "r²SCAN can give a metal moments that are too large, or that the real one lacks, and can choose the wrong order."], "caution": "The crystal's structure or ground state is in some doubt; see the notes after the results.", "structure": {"cell": {"a": 3.549, "c": 17.737}, "sites": [["Ni", "1a", 0, 0, 0], ["Ni", "2e", 0, 0.5, 0.5], ["Ni", "2g", 0, 0, 0.2025], ["Ni", "2g", 0, 0, 0.4008], ["Ni", "4i", 0, 0.5, 0.1024], ["Ni", "4i", 0, 0.5, 0.3015], ["Ir", "1c", 0.5, 0.5, 0], ["Ge", "2h", 0.5, 0.5, 0.2029], ["Ge", "2h", 0.5, 0.5, 0.4008]], "relaxed_in": "r²SCAN", "starting_structure": "a calculated one from the Alexandria database"}, "values": {"mean_charges_e": {"Ni": -0.02, "Ir": -0.51, "Ge": 0.19}, "charges_of_unlike_sites_e": {"Ni1": 0.17, "Ni2": -0.07, "Ni3": -0.06, "Ni4": -0.07, "Ni5": 0.06, "Ni6": -0.07}, "mean_basin_volumes_Å3": {"Ni": 10.5, "Ir": 15.9, "Ge": 12.5}}, "ground_state": {"method": "r²SCAN", "program": "our DFT code", "energy_above_hull_meV_per_atom": 28, "magnetic_order": "ferromagnetic", "kind_of_order_is_decided_in_this_method": false}, "notes_on_the_results": {"notes": ["The remaining notes are on the crystal's structure and ground state.", "The magnetic order is undecided, since the lowest states are too close to rank with confidence."]}, "run_times": {"this_property": ["Our DFT code, r²SCAN single point with Bader charges (20 atoms, 968 k-points, spin-polarised): 6.0 min on 16 vCPUs (Intel Xeon)."]}}